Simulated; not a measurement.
{"formula": "Cu6As", "space_group": "R-3m", "property": "orbital make-up of the electronic states", "method": {"name": "r²SCAN, with Löwdin's projections of the states", "program": "our DFT code", "known_error": "In our tests on 61 crystals, our DFT code and VASP agreed within 0.05 eV on a centre and 1 point on a share nine times in ten, but another choice of orbitals often changes a share by 10 to 60% of itself, and typically moves a centre by 0.1 eV, or by 0.3 for an early metal's d and 0.7 for a metal's p."}, "notes": ["Our DFT code projects the states on free atoms' orbitals, made orthogonal by Löwdin's method, and our own script averages over energy, so counts and shares are approximate.", "A shell's centre is the mean energy of the middle 80% of its filled states, over all its element's atoms, and its marks are the means around their 10% and 90% points. Its count includes its share of the bonds, so a formally empty shell has one too.", "Energies are from the Fermi level, and states are counted down to −12 eV, or −17 for As 4s and As 4p. A shell may have gaps between its marks, so its centre is a mean and needn't be a level. Weight in a distant band can pull a mark far out, and the centre too.", "Densities of states are of both spins, and are converged to about 5%, except beside narrow peaks and in dips. Those at the Fermi level are averaged over about 0.1 eV, so beside a steep edge they take in its tail."], "caution": "Some of these results are doubtful; see the notes after them.", "structure": {"cell": {"a": 4.092, "c": 17.765}, "sites": [["Cu", "6c", 0, 0, 0.1442], ["Cu", "6c", 0, 0, 0.2843], ["Cu", "6c", 0, 0, 0.4331], ["As", "3a", 0, 0, 0]], "relaxed_in": "r²SCAN", "starting_structure": "a calculated one from the Alexandria database"}, "values": {"filled_shells": {"Cu 3d": {"electrons_per_atom": 9.8, "centre_eV": -3.16, "lower_mark_eV": -4.6, "upper_mark_eV": -2.0}, "As 4s": {"electrons_per_atom": 1.8, "centre_eV": -11.77, "lower_mark_eV": -13.4, "upper_mark_eV": -3.0}, "As 4p": {"electrons_per_atom": 4.1, "centre_eV": -4.81, "lower_mark_eV": -7.6, "upper_mark_eV": -0.8}}, "states_at_the_fermi_level_per_eV_per_atom": 0.24, "mean_states_per_eV_per_atom_in_ranges_from_the_fermi_level": {"−1.5 to 0 eV": 0.39, "−0.3 to 0 eV": 0.26, "0 to 0.3 eV": 0.23, "0 to 1.5 eV": 0.24}, "shares_at_the_fermi_level_percent": {"Cu 3d": 32, "As 4p": 24, "As 4s": 2, "the rest": 42}, "states_at_the_fermi_level_per_eV_per_atom_of_its_element": {"Cu 3d": 0.09, "As 4s": 0.035, "As 4p": 0.41}}, "ground_state": {"method": "r²SCAN", "program": "our DFT code", "energy_above_hull_meV_per_atom": 65, "magnetic_order": "none"}, "notes_on_the_results": {"notes": ["Within 1.5 eV of the Fermi level the density of states, per eV and atom and averaged over about 0.1 eV, is highest (0.63) at the lower end of that range. Within 1.5 eV of the Fermi level it is lowest (0.19) at +0.75 eV.", "The rest of the states lies in shells that aren't named, such as most elements' outer s, or in no orbital, as between the atoms. At the Fermi level it is so large that the named shells are a poor description. Most metals' empty p shells aren't projected on, so their neighbours' counts and shares take in part of that weight."]}, "run_times": {"this_property": ["Our DFT code, r²SCAN single point with density of states (7 atoms, 10×10×10 k-mesh, 19×19×19 k-mesh for the density of states): 24 s on 16 vCPUs (AMD EPYC)."]}}